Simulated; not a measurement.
{"formula": "Mg14NiCoO16", "space_group": "Pmmm", "property": "Bader charges", "method": {"name": "r²SCAN+U (U = 2.4 eV on Ni and 2.3 eV on Co), with Bader's analysis of the density", "program": "our DFT code", "known_error": "In our tests on over 100 crystals, our DFT code's and VASP's mean charges of an element differed by 0.01 e in the median, and by about 0.3 e at most, in perchlorates, where our DFT code's match a calculation with all the electrons."}, "notes": ["Sites are numbered by element in the order of the structure's list, and are given only where an element's atoms differ by 0.05 e or more.", "A Bader charge is not an oxidation state: in a salt it's usually smaller, and in an alloy it also counts how the atoms share the space.", "Our own script averages the atoms' charges, and gives any maximum of the density on a bond between two like atoms of a non-metal or metalloid to those atoms.", "The remaining notes are on the crystal's structure and ground state.", "In our tests on oxides, the gap in r²SCAN with a U missed measured ones by 0.5 eV on average, and was about as often too wide as too narrow.", "r²SCAN+U can choose the wrong magnetic order, or give one to a crystal that really has none."], "values": {"mean_charges_e": {"Mg": 1.74, "Ni": 1.24, "Co": 1.32, "O": -1.69}, "charges_of_unlike_sites_e": {"O1": -1.74, "O2": -1.59, "O3": -1.74, "O4": -1.6, "O5": -1.74, "O6": -1.59, "O7": -1.66, "O8": -1.67, "O9": -1.74}, "mean_basin_volumes_Å3": {"Mg": 4.4, "Ni": 8.6, "Co": 8.8, "O": 13.6}}, "structure": {"cell": {"a": 4.206, "b": 8.414, "c": 8.41}, "sites": [["Mg", "1a", 0, 0, 0], ["Mg", "1e", 0, 0.5, 0], ["Mg", "2o", 0.5, 0.2499, 0], ["Mg", "2p", 0.5, 0.249, 0.5], ["Mg", "2s", 0.5, 0, 0.2513], ["Mg", "2t", 0.5, 0.5, 0.2504], ["Mg", "4u", 0, 0.2495, 0.2509], ["Ni", "1c", 0, 0, 0.5], ["Co", "1g", 0, 0.5, 0.5], ["O", "1b", 0.5, 0, 0], ["O", "1d", 0.5, 0, 0.5], ["O", "1f", 0.5, 0.5, 0], ["O", "1h", 0.5, 0.5, 0.5], ["O", "2m", 0, 0.2496, 0], ["O", "2n", 0, 0.2481, 0.5], ["O", "2q", 0, 0, 0.249], ["O", "2r", 0, 0.5, 0.2474], ["O", "4v", 0.5, 0.25, 0.2508]], "relaxed_in": "r²SCAN+U (U = 2.4 eV on Ni and 2.3 eV on Co)", "starting_structure": "a calculated one from the Materials Project"}, "ground_state": {"method": "r²SCAN+U", "program": "our DFT code", "energy_above_hull_meV_per_atom": 0, "magnetic_order": "antiferromagnetic"}, "run_times": {"this_property": ["Our DFT code, r²SCAN+U single point with Bader charges (64 atoms, 90 k-points, spin-polarised): 4.7 min on 16 vCPUs (AMD EPYC)."]}}